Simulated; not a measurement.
{"formula": "Ag2HgSiSe3S", "space_group": "Cm", "property": "surface energy and band edges", "of": {"face": "(1 1 0)", "terminations": ["Se, with Ag at 0.64 Å and S at 0.94 Å beneath it as cut", "Hg, with Se at 0.60 Å beneath it as cut"]}, "method": {"name": "r²SCAN+rVV10 on a slab", "program": "dft"}, "notes": ["The cut breaks 5.4 Ag–Se (2.59 to 2.70 Å), 2.7 Hg–S (2.87 Å) and 2.7 Hg–Se (2.66 Å) bonds per nm², for the two new faces together.", "The slab's two sides differ, so its energy and stress are their means, and any pair of numbers is in the order of the terminations.", "The slab is bare and stoichiometric. A learned potential (PET-OMat) chose its cut.", "The values leave out spin–orbit coupling.", "The remaining notes are on the crystal's structure and ground state.", "r²SCAN+rVV10 puts Cu's and Ag's filled d levels too high, so such a compound's gap is typically 0.6 to 1.1 eV too narrow, and can close."], "caution": "Some of these results are doubtful; see the notes after them.", "structure": {"cell": {"a": 8.233, "b": 8.092, "c": 7.083, "beta": 124.71}, "sites": [["Ag", "4b", 0, 0.2216, 0], ["Hg", "2a", 0.5828, 0, 0.5001], ["Si", "2a", 1.0372, 0, 0.4786], ["Se", "2a", 0.6978, 0, 0.2221], ["Se", "4b", 0.1248, 0.2211, 0.7218], ["S", "2a", 0.1646, 0, 0.2918]], "relaxed_in": "r²SCAN+rVV10", "starting_structure": "a calculated one from the Open Quantum Materials Database", "slab": {"atoms": 64, "thickness_A": 20.8, "surface_cell": {"a": 7.08, "b": 10.82, "gamma": 102.8}}}, "values": {"mean_surface_energy_J_per_m2": null, "ionisation_energy_eV": null, "electron_affinity_eV": null}, "ground_state": {"method": "r²SCAN+rVV10", "program": "dft", "energy_above_hull_meV_per_atom": 42, "magnetic_order": "none"}, "notes_on_the_results": {"notes": ["As cut, the slab has an electric field inside, from a polar cut or from charge that passes between its sides, and it wasn't relaxed. Another termination of this face needn't have one. Such a field tilts a slab's levels, and makes its energy depend on its thickness. So its figures are unreliable, and none is given as a value.", "The remaining notes are on the crystal's structure and ground state.", "The crystal's relaxation moved far from the starting structure."], "on_the_method": {"known_error": "None applies, since it gives no value."}}, "run_times": {"this_property": ["The learned potential PET-OMat, first guess at the structure, which DFT may not use (8 atoms): 15 s on 4 vCPUs (AMD EPYC).", "The learned potential PET-OMat, screening and relaxations of candidate slabs, 4 runs (at most 128 atoms): from 45 s (1 face) to 3.2 min (13 faces) on 16 vCPUs, summing to 6.8 min.", "r²SCAN+rVV10 single point, 16 runs: from 14 s (16 atoms, 84 k-points) to 6.2 min (64 atoms, 40 k-points, cell with vacuum) on 16 vCPUs (AMD EPYC), summing to 32 min.", "r²SCAN+rVV10 single point, 3 runs: from 30 s (8 atoms, 150 k-points) to 49 s (8 atoms, 144 k-points) on 4 vCPUs, summing to 2.1 min.", "r²SCAN+rVV10 relaxation in a fixed cell, 5 runs (cell with vacuum): from 57 s (24 atoms, 16 k-points, 8 steps) to 4.6 min (64 atoms, 12 k-points, 9 steps) on 16 vCPUs (AMD EPYC), summing to 14 min.", "r²SCAN+rVV10 single point with band energies, 2 runs (cell with vacuum): 94 s (40 atoms, 16 k-points, bands at 20 k-points) and 3.6 min (64 atoms, 12 k-points, bands at 17 k-points) on 16 vCPUs (AMD EPYC).", "r²SCAN+rVV10 single point with band energies, 2 runs (8 atoms, bands at 1 k-point): 15 s (75 k-points) and 17 s (100 k-points) on 4 vCPUs (AMD EPYC).", "HSE06 single point with band energies (8 atoms, 75 k-points, bands at 2 k-points): 60 s on 16 vCPUs (Intel Xeon).", "HSE06 single point (48 atoms, 6 k-points, cell with vacuum): 27 min on 32 vCPUs (AMD EPYC).", "Together these used 30 vCPU-hours.", "These runs were for 5 cuts of its faces together."]}}